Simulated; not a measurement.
{"formula": "Nb2Cr3Si", "space_group": "R-3m", "property": "Bader charges", "method": {"name": "r²SCAN, with Bader's analysis of the density", "program": "our DFT code", "known_error": "In our tests on over 100 crystals, our DFT code's and VASP's mean charges of an element differed by 0.01 e in the median, and by about 0.3 e at most, in perchlorates, where our DFT code's match a calculation with all the electrons."}, "notes": ["A Bader charge is not an oxidation state: in a salt it's usually smaller, and in an alloy it also counts how the atoms share the space.", "Our own script averages the atoms' charges, and gives any maximum of the density on a bond between two like atoms of a non-metal or metalloid to those atoms.", "Electrons between the atoms, as in an electride, count as an atom's unless the density has a maximum there.", "The remaining notes are on the crystal's structure and ground state.", "r²SCAN puts the magnetic metals Cr, Fe and Co too low in energy beside many of their compounds, so one that has been made can seem unstable, most of all where that element is among its competing phases."], "values": {"mean_charges_e": {"Nb": 0.79, "Cr": -0.15, "Si": -1.12}, "mean_basin_volumes_Å3": {"Nb": 14.7, "Cr": 12.3, "Si": 15.8}}, "structure": {"cell": {"a": 4.819, "c": 12.254}, "sites": [["Nb", "6c", 0, 0, 0.3767], ["Cr", "9d", 0.5, 0, 0.5], ["Si", "3a", 0, 0, 0]], "relaxed_in": "r²SCAN", "starting_structure": "a calculated one from the Alexandria database"}, "ground_state": {"method": "r²SCAN", "program": "our DFT code", "energy_above_hull_meV_per_atom": 111, "magnetic_order": "none"}, "notes_on_the_results": {"notes": ["The remaining notes are on the crystal's structure and ground state.", "Another structure of this formula, one from OQMD in space group P6_3/mmc, lies 17 meV per atom below the crystal."]}, "run_times": {"this_property": ["Our DFT code, r²SCAN single point with Bader charges (6 atoms, 10×10×10 k-mesh): 21 s on 4 vCPUs (Intel Xeon)."]}}